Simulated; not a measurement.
{"material": "amorphous SiO₂/largely crystalline HfO₂ with an oxide layer of 75% Yb and 25% Ta", "family": "dipole layers between amorphous silica and largely crystalline hafnia", "design": {"dopant": "Yb", "codopant": "Ta", "share": 25}, "added_cations_1e14_per_cm2": {"Ta": 1.81, "Yb": 5.44}, "method": "Learned potentials made this structure. NEP89 quenched the two films, and PET-MAD relaxed them, and then, with every mass set to 25 u, melted the middle of the stack at 5000 K, held it at 3200 K for 4.5 ps, cooled it to 1400 K in 9 ps and then to 100 K, and relaxed it. r²SCAN in VASP at 420 eV (PAW, Γ point, dipole correction) then relaxed it for up to 12 steps, towards 0.12 eV/Å. Atoms tagged 0 stayed where the potentials put them, and those tagged 2 moved as one body. A threshold shift is the vacuum step of a blank, which is the same stack with a layer of HfO₂, less this stack's. The learned potential is poor for open 4f shells, so it melted Lu in place of Yb, and only the DFT relaxation tells the two apart. There Yb is trivalent, with its 4f electrons held in the core, so their levels are left out of the gap. Our DFT code has no PAW file of Eu, Gd or Yb with 4f in the core, so VASP calculated these cells. The undoped ones are our DFT code's.", "check_against_measurements": "This method missed its check: for six elements, differences between mean shifts were 0.32 V off, where 0.25 was allowed and predicting no change gives 0.44. That supports a large change's direction, and not its size. The other quantities are unchecked. No measured shift was compared for Yb.", "limits": "There is no silicon channel, gate metal or fixed charge, and the layer was put at the interface by hand. The potentials have no explicit long-range electrostatics. PET-MAD's energies favour large dipoles more than r²SCAN's do, so it probably exaggerates differences between layers. The slab's free faces can set its gap. The melt's height is fixed by an assumed volume for each oxide, which the added thickness mostly repeats.", "note": "This is one small glass. Its step scatters from glass to glass by 0.6 to 1.2 V, depending on the layer, so only the mean of many is a prediction. A state's shares are of its weight inside VASP's PAW spheres, and another division would give other shares.", "zero_of_the_shifts": "The blank only adds HfO₂ to HfO₂, which should shift nothing, yet its vacuum step lies 0.26 ± 0.05 V from that of the stack with no layer, for an unknown cause. So the zero of these shifts is unsure by about that much, and those from the blank were mostly more negative than the measured ones.", "threshold_shift_of_all_cells_V": {"mean": 0.003, "standard_error": 0.075, "cells": 128, "mean_from_the_stack_with_no_layer": 0.268}, "r2SCAN": {"vacuum_step_hafnia_less_silica_eV": 0.152, "slab_gap_eV": 3.689, "highest_filled_state_shares": {"O": 0.9, "Si": 0.0, "Hf": 0.08, "Yb": 0.01, "Ta": 0.0}, "lowest_empty_state_shares": {"O": 0.59, "Si": 0.33, "Hf": 0.04, "Yb": 0.03, "Ta": 0.01}, "threshold_shift_V": -1.12, "largest_force_left_eV_per_angstrom": 0.275, "dopants": {"Ta": {"effective_coordination_number": 4.3, "oxygen_bond_angstrom": 1.905, "share_of_its_oxygens_on_Si": 0.11, "share_of_its_oxygens_on_Hf": 0.44}, "Yb": {"effective_coordination_number": 4.96, "oxygen_bond_angstrom": 2.178, "share_of_its_oxygens_on_Si": 0.32, "share_of_its_oxygens_on_Hf": 0.5}}, "Si_O_Si_bridges": 41, "oxygens_on_one_Si": 13, "O_O_bonds": 0}, "structure_from_the_learned_potentials": {"cell_angstrom": [10.5, 10.5, 30.0], "elements": "O O O Si O O Si O O Si Si Si O O Si Si O Si O Si O Si Si Si O O Si O Si O O O Si Si O O Si O O Si O O Si O O O O O O O O O O Si O Si Si O O Si O O O O O O O O Si O O O O Hf Hf O O O O O O O O Hf Hf O O Hf O O O Hf O O O O Hf Hf O O O O Hf O Hf O O O Hf O Hf Hf O O O O O Hf Hf Hf O O O Hf Hf O O Hf O Hf O O O Hf O Hf O O O O Hf O Hf O O O O Yb O O O Yb O Ta Ta O Yb Yb Yb O O O Yb O O O", "tags": "0110111100111100010000100000110111010111101111010000110011100111100010102121122122212112121111111122221112222122121112211221221112222211211222111111111111111111111111", "positions_angstrom": [[9.99, 1.163, 5.682], [7.073, 0.486, 11.684], [4.302, 3.242, 12.773], [6.334, 0.602, 7.472], [10.05, 8.007, 9.637], [9.283, 7.354, 12.049], [9.616, 8.348, 13.302], [2.343, 0.276, 12.298], [8.33, 4.993, 8.175], [7.31, 4.896, 9.439], [10.432, 1.574, 9.544], [4.232, 8.51, 10.087], [7.807, 8.889, 10.543], [10.422, 2.8, 10.567], [10.016, 8.405, 8.063], [2.273, 7.023, 7.292], [2.165, 5.665, 6.394], [8.728, 7.567, 10.535], [5.89, 4.426, 8.758], [10.462, 2.546, 6.471], [2.137, 4.033, 8.463], [7.879, 7.685, 6.249], [4.28, 6.211, 15.223], [8.198, 4.75, 6.558], [9.816, 9.944, 7.562], [5.176, 10.099, 6.92], [4.969, 8.501, 7.142], [7.59, 0.715, 6.453], [7.819, 4.33, 12.335], [7.699, 6.395, 10.058], [8.616, 7.689, 7.686], [3.176, 2.094, 10.692], [0.3, 4.064, 11.479], [1.413, 10.31, 13.535], [2.608, 6.528, 8.817], [7.552, 3.928, 10.723], [9.007, 10.452, 6.237], [6.985, 5.71, 12.587], [1.621, 3.613, 12.341], [7.746, 10.474, 10.279], [5.918, 8.92, 12.901], [3.49, 7.952, 6.697], [3.162, 3.408, 11.715], [0.394, 9.25, 12.87], [9.137, 0.71, 9.972], [6.627, 0.545, 14.378], [8.546, 9.016, 5.485], [6.062, 2.777, 16.365], [6.987, 0.029, 8.837], [0.841, 7.789, 7.341], [8.214, 6.169, 5.715], [1.482, 3.083, 6.11], [6.975, 5.434, 16.935], [6.991, 10.089, 13.106], [6.249, 7.796, 6.404], [5.566, 3.624, 7.359], [2.225, 5.151, 9.64], [4.359, 7.484, 11.215], [1.218, 0.6, 9.813], [2.477, 4.132, 6.878], [10.492, 2.224, 8.054], [7.377, 3.276, 13.455], [3.513, 9.918, 10.123], [3.347, 4.696, 10.702], [3.734, 2.041, 15.531], [5.664, 2.043, 7.672], [4.088, 3.887, 6.731], [4.992, 8.235, 8.731], [2.537, 0.625, 10.749], [6.736, 4.058, 6.311], [0.807, 5.252, 10.451], [9.41, 3.754, 6.128], [3.593, 0.423, 22.501], [8.402, 0.423, 20.137], [2.18, 5.68, 22.986], [5.235, 4.09, 18.678], [4.398, 9.445, 19.598], [8.801, 2.182, 24.466], [8.803, 9.177, 24.467], [3.387, 7.208, 16.149], [1.065, 0.431, 22.701], [6.316, 3.932, 22.701], [0.743, 9.181, 24.513], [4.143, 3.229, 17.153], [10.097, 0.43, 24.093], [0.251, 7.135, 20.018], [1.915, 9.338, 17.336], [2.181, 9.18, 22.986], [7.938, 3.828, 18.713], [8.802, 5.682, 24.468], [0.779, 1.069, 14.346], [8.954, 3.645, 20.437], [0.349, 6.648, 17.28], [1.584, 0.427, 19.508], [5.294, 7.205, 18.748], [9.173, 4.405, 15.968], [3.925, 7.376, 20.406], [6.492, 5.671, 19.089], [8.844, 7.425, 22.509], [3.551, 9.178, 24.459], [8.845, 0.426, 22.51], [0.743, 2.181, 24.514], [1.209, 8.992, 19.289], [7.579, 9.164, 20.887], [1.32, 5.792, 18.932], [6.317, 0.433, 22.701], [3.592, 3.927, 22.503], [1.064, 3.93, 22.698], [4.845, 7.43, 24.088], [0.161, 4.238, 19.509], [7.433, 9.181, 22.994], [2.179, 2.181, 22.986], [8.039, 9.021, 16.386], [5.991, 2.18, 24.514], [9.747, 9.423, 19.576], [7.64, 2.176, 20.92], [4.816, 2.127, 20.522], [4.844, 0.429, 24.086], [10.097, 3.93, 24.092], [1.236, 2.388, 19.0], [2.306, 2.476, 20.802], [1.066, 7.43, 22.7], [6.318, 7.432, 22.703], [3.949, 3.926, 20.38], [4.845, 3.93, 24.087], [5.991, 5.68, 24.515], [2.645, 7.4, 18.827], [5.509, 6.98, 12.948], [8.106, 7.023, 18.609], [7.431, 2.181, 22.993], [3.55, 2.178, 24.456], [3.552, 5.682, 24.458], [0.744, 5.679, 24.512], [10.097, 7.429, 24.092], [2.521, 5.693, 20.767], [8.844, 7.629, 20.332], [3.594, 7.426, 22.501], [5.406, 10.16, 16.69], [0.824, 2.199, 16.963], [8.842, 3.929, 22.51], [7.432, 5.681, 22.995], [5.991, 9.182, 24.514], [3.572, 0.648, 20.268], [5.112, 5.652, 20.708], [8.419, 1.813, 16.194], [9.962, 7.589, 14.702], [4.168, 4.753, 15.873], [1.424, 7.862, 15.829], [3.27, 1.625, 18.203], [2.611, 4.116, 18.551], [5.76, 6.868, 14.978], [2.286, 0.756, 16.244], [2.359, 8.97, 20.936], [7.19, 0.12, 16.539], [7.679, 3.687, 16.873], [9.884, 1.869, 19.809], [10.114, 2.566, 15.284], [5.519, 2.444, 14.23], [4.275, 8.631, 17.575], [2.243, 9.571, 14.706], [7.489, 0.482, 18.38], [9.516, 4.437, 12.4], [8.686, 6.88, 16.53], [3.761, 6.277, 13.674], [7.896, 5.619, 20.761], [8.422, 9.425, 13.468]]}, "structure_after_r2SCAN": {"cell_angstrom": [10.5, 10.5, 30.0], "elements": "O O O Si O O Si O O Si Si Si O O Si Si O Si O Si O Si Si Si O O Si O Si O O O Si Si O O Si O O Si O O Si O O O O O O O O O O Si O Si Si O O Si O O O O O O O O Si O O O O Hf Hf O O O O O O O O Hf Hf O O Hf O O O Hf O O O O Hf Hf O O O O Hf O Hf O O O Hf O Hf Hf O O O O O Hf Hf Hf O O O Hf Hf O O Hf O Hf O O O Hf O Hf O O O O Hf O Hf O O O O Yb O O O Yb O Ta Ta O Yb Yb Yb O O O Yb O O O", "tags": "0110111100111100010000100000110111010111101111010000110011100111100010102121122122212112121111111122221112222122121112211221221112222211211222111111111111111111111111", "positions_angstrom": [[9.99, 1.163, 5.682], [7.069, 0.478, 11.634], [4.411, 3.244, 12.665], [6.334, 0.602, 7.472], [10.061, 7.976, 9.622], [9.274, 7.299, 11.995], [9.694, 8.329, 13.185], [2.422, 0.279, 12.203], [8.33, 4.993, 8.175], [7.31, 4.896, 9.439], [10.468, 1.564, 9.536], [4.276, 8.578, 10.089], [7.84, 8.89, 10.482], [10.505, 2.758, 10.59], [10.016, 8.405, 8.063], [2.273, 7.023, 7.292], [2.165, 5.665, 6.394], [8.719, 7.547, 10.497], [5.89, 4.426, 8.758], [10.462, 2.546, 6.471], [2.137, 4.033, 8.463], [7.879, 7.685, 6.249], [4.277, 6.105, 15.066], [8.198, 4.75, 6.558], [9.816, 9.944, 7.562], [5.176, 10.099, 6.92], [4.969, 8.501, 7.142], [7.59, 0.715, 6.453], [7.872, 4.263, 12.312], [7.648, 6.407, 10.032], [8.616, 7.689, 7.686], [3.187, 2.153, 10.615], [0.356, 4.045, 11.48], [1.49, 10.232, 13.404], [2.608, 6.528, 8.817], [7.622, 3.904, 10.685], [9.007, 10.452, 6.237], [7.026, 5.631, 12.556], [1.694, 3.632, 12.338], [7.773, 10.476, 10.252], [6.086, 8.815, 12.823], [3.49, 7.952, 6.697], [3.223, 3.441, 11.673], [0.52, 9.14, 12.704], [9.165, 0.711, 9.953], [6.687, 0.476, 14.29], [8.546, 9.016, 5.485], [6.103, 2.712, 16.212], [6.987, 0.029, 8.837], [0.841, 7.789, 7.341], [8.214, 6.169, 5.715], [1.482, 3.083, 6.11], [7.028, 5.382, 16.736], [7.085, 10.043, 13.028], [6.249, 7.796, 6.404], [5.566, 3.624, 7.359], [2.233, 5.16, 9.633], [4.352, 7.565, 11.229], [1.26, 0.587, 9.746], [2.477, 4.132, 6.878], [10.492, 2.224, 8.054], [7.448, 3.178, 13.404], [3.605, 10.008, 10.034], [3.384, 4.74, 10.673], [3.789, 1.96, 15.367], [5.664, 2.043, 7.672], [4.088, 3.887, 6.731], [4.992, 8.235, 8.731], [2.59, 0.67, 10.666], [6.736, 4.058, 6.311], [0.813, 5.236, 10.438], [9.41, 3.754, 6.128], [3.691, 0.353, 22.271], [8.525, 0.35, 19.986], [2.278, 5.61, 22.756], [5.298, 4.029, 18.477], [4.441, 9.377, 19.366], [8.899, 2.111, 24.235], [8.901, 9.107, 24.236], [3.385, 7.101, 15.981], [1.163, 0.36, 22.47], [6.414, 3.862, 22.471], [0.841, 9.111, 24.282], [4.197, 3.156, 17.009], [10.195, 0.36, 23.862], [0.33, 7.061, 19.811], [1.968, 9.261, 17.154], [2.279, 9.11, 22.756], [7.991, 3.776, 18.523], [8.9, 5.612, 24.238], [0.792, 0.956, 14.21], [9.028, 3.579, 20.224], [0.409, 6.569, 17.107], [1.65, 0.352, 19.312], [5.369, 7.129, 18.554], [9.253, 4.356, 15.797], [3.996, 7.301, 20.198], [6.56, 5.601, 18.909], [8.942, 7.354, 22.278], [3.649, 9.108, 24.229], [8.943, 0.355, 22.279], [0.84, 2.111, 24.283], [1.287, 8.92, 19.098], [7.673, 9.09, 20.677], [1.396, 5.716, 18.76], [6.415, 0.362, 22.47], [3.69, 3.857, 22.272], [1.162, 3.86, 22.468], [4.942, 7.36, 23.857], [0.236, 4.166, 19.308], [7.531, 9.111, 22.763], [2.277, 2.111, 22.755], [8.152, 8.954, 16.215], [6.088, 2.11, 24.284], [9.843, 9.348, 19.41], [7.734, 2.109, 20.706], [4.881, 2.061, 20.276], [4.942, 0.359, 23.856], [10.195, 3.859, 23.862], [1.295, 2.319, 18.826], [2.396, 2.401, 20.587], [1.164, 7.359, 22.469], [6.416, 7.362, 22.472], [4.028, 3.854, 20.182], [4.942, 3.86, 23.856], [6.089, 5.61, 24.284], [2.719, 7.319, 18.625], [5.56, 6.914, 12.874], [8.176, 6.942, 18.423], [7.529, 2.111, 22.762], [3.648, 2.108, 24.226], [3.649, 5.611, 24.227], [0.842, 5.609, 24.282], [10.195, 7.359, 23.861], [2.597, 5.624, 20.557], [8.934, 7.56, 20.13], [3.692, 7.356, 22.271], [5.504, 10.087, 16.562], [0.887, 2.128, 16.793], [8.94, 3.858, 22.279], [7.53, 5.611, 22.764], [6.089, 9.112, 24.283], [3.639, 0.578, 20.048], [5.186, 5.579, 20.502], [8.487, 1.758, 16.033], [10.01, 7.562, 14.574], [4.179, 4.646, 15.703], [1.46, 7.808, 15.675], [3.312, 1.542, 17.998], [2.682, 4.037, 18.362], [5.746, 6.822, 14.864], [2.342, 0.682, 16.111], [2.444, 8.889, 20.723], [7.291, 0.047, 16.411], [7.728, 3.634, 16.682], [9.969, 1.811, 19.628], [10.181, 2.52, 15.123], [5.549, 2.345, 14.13], [4.359, 8.524, 17.379], [2.347, 9.506, 14.558], [7.617, 0.414, 18.234], [9.564, 4.387, 12.397], [8.767, 6.779, 16.383], [3.8, 6.16, 13.504], [7.97, 5.551, 20.557], [8.58, 9.494, 13.309]]}, "run_times": ["melt and quench of 2 cells with the learned potential PET-MAD, 64 runs (166 atoms): 2,061 to 5,567 s each on 4 vCPUs (AMD EPYC, Intel Xeon).", "r²SCAN relaxation in VASP, 128 runs (166 atoms): 935 to 7,889 s each on 16 vCPUs (AMD EPYC, Intel Xeon).", "HSE06 single point in VASP, 4 runs (166 atoms): 1,552 to 1,945 s each on 16 vCPUs (AMD EPYC)."]}